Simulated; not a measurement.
{"formula": "Sr2TiIrO6", "space_group": "Fm-3m", "property": "band gap", "method": {"name": "HSE06, without phonons or spin–orbit coupling", "program": "dft", "known_error": "In our tests HSE06 and r²SCAN disagreed on which magnets are half-metals, as on Co₂MnSi and Co₂FeSi, and we have no test of one spin's gap against measurement."}, "notes": ["HSE06 exaggerates a metal's splitting of the spins, and can make a half-metal of one that really has no such gap, or no moments.", "The calculation keeps the crystal's symmetry, so it could miss a gap that needs orbitals or charges to order, or atoms to pair.", "Spin–orbit coupling, which is left out, can open a gap in a partly filled 4d or 5d shell.", "An atomic sphere holds only a third to three quarters of a 4d or 5d ion's spin.", "The remaining notes are on the crystal's structure and ground state.", "Without a U, r²SCAN can turn an insulating oxide or halide with moments into a metal.", "r²SCAN can give a metal moments that are too large, or that the real one lacks, and can choose the wrong order."], "caution": "Some of these results are doubtful; see the notes after them.", "structure": {"cell": {"a": 7.847}, "sites": [["Sr", "8c", 0.25, 0.25, 0.25], ["Ti", "4a", 0, 0, 0], ["Ir", "4b", 0.5, 0.5, 0.5], ["O", "24e", 0.2475, 0, 0]], "relaxed_in": "r²SCAN", "starting_structure": "a calculated one from the Alexandria database"}, "values": {"band_gap_eV": 0.0, "gap_of_one_spin_eV": 3.15, "sizes_of_the_largest_moments_within_atomic_spheres_μB": {"Ir": 0.47}}, "ground_state": {"method": "r²SCAN", "program": "dft", "energy_above_hull_meV_per_atom": 0, "band_gap_eV": 0.0, "band_gap_with_spin_orbit_eV": 0.0, "magnetic_order": "ferromagnetic"}, "notes_on_the_results": {"notes": ["It is a half-metal in HSE06: the majority spin has a gap of 3.15 eV, with the Fermi level about 0.6 eV above the gap's lower edge.", "HSE06's state is the lower of two that were found with the d or f orbitals filled differently, by 10 meV per atom.", "In r²SCAN it is a half-metal too.", "The remaining notes are on the crystal's structure and ground state.", "The Ir ions lie on a symmetry axis and, by a rough count from the net moment, may have their d level partly filled. Uniform strains that split it led to no clearly lower state, but no run started from a Jahn–Teller distortion that alternates from ion to ion. So r²SCAN could have missed a gap that needs such a distortion, or an order of the orbitals or charges.", "The moments vanish in a run with spin–orbit coupling, so the magnetic order that is given may exist only without it."]}, "run_times": {"this_property": ["HSE06 single point with band energies (10 atoms, 5×5×5 k-mesh, bands at 5 k-points, spin-polarised): 39 s on 16 vCPUs (AMD EPYC).", "PBEsol+U single point, 4 runs (10 atoms, 3×3×3 k-mesh, spin-polarised): 4 to 28 s each on 4 vCPUs (AMD EPYC), summing to 61 s.", "PBEsol+U search for the lowest filling of the orbitals (10 atoms, 3×3×3 k-mesh, spin-polarised, light settings): 15 s on 4 vCPUs (AMD EPYC).", "HSE06 single point with band energies (10 atoms, 5×5×5 k-mesh, bands at 5 k-points, spin-polarised): 90 s on 16 vCPUs (AMD EPYC).", "Together these used 39 vCPU-minutes."]}}